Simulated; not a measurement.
{"formula": "Rb2CrCl5·H2O", "space_group": "Pnma", "property": "electronic permittivity and Born charges", "method": {"name": "HSE06 perturbation theory, with the ions held, on the structure from r²SCAN+U (U = 1 eV on Cr), in its magnetic order", "program": "dft", "known_error": "In our tests of HSE06 on 15 magnetic insulators, beside four in which it gave no value or didn't finish, the electronic permittivity was typically 6% from the measured one, and no crystal's mean error was much over 10%, except in two compounds of Eu, whose values were 20 and 51% too high, but no tested crystal was molecular or hydrogen-bonded."}, "notes": ["The indices and the reflectance, at normal incidence, hold well below the gap and above the vibrations, and the polarisability is by Clausius and Mossotti's relation. A single permittivity is a mean over directions, and the single index and the reflectance follow from the mean electronic permittivity. The principal indices are listed lowest first, and the birefringence is their spread.", "Tensors have x along a and y in the plane of a and b, and a Born tensor is that of the atom at its site's listed position, with a row for each direction of the field. An element's sites are numbered in the structure's order.", "The structure's stability wasn't tested in HSE06.", "The remaining notes are on the crystal's structure and ground state.", "In our tests on five chlorides and bromides, the gap in r²SCAN with a U was up to 1.5 eV too narrow.", "r²SCAN+U can choose the wrong magnetic order, or give one to a crystal that really has none."], "structure": {"cell": {"a": 13.842, "b": 9.562, "c": 7.464}, "sites": [["Rb", "8d", 0.1493, 0.0019, 0.1391], ["Cr", "4c", 0.3963, 0.25, 0.1944], ["O", "4c", 0.0188, 0.25, 0.4561], ["H", "8d", 0.0351, 0.1674, 0.5269], ["Cl", "4c", 0.2585, 0.25, 0.3762], ["Cl", "4c", 0.2989, 0.25, 0.9351], ["Cl", "4c", 0.4925, 0.25, 0.4567], ["Cl", "8d", 0.0973, 0.5025, 0.6888]], "relaxed_in": "r²SCAN+U (U = 1 eV on Cr)", "starting_structure": "a measured one from the Crystallography Open Database"}, "values": {"electronic_permittivity": 2.7, "refractive_index": 1.64, "principal_refractive_indices": [1.617, 1.64, 1.675], "birefringence": 0.058, "reflectance_below_the_gap": 0.059, "electronic_polarisability_Å3_per_formula_unit": 21.3, "electronic_permittivity_tensor": [[2.61, 0, 0], [0, 2.81, 0], [0, 0, 2.69]], "born_charges_e": [{"site": "Rb", "mean": 1.24, "tensor": [[1.25, 0.09, 0.06], [0.04, 1.24, 0.09], [0.06, 0.11, 1.22]]}, {"site": "Cr", "mean": 2.52, "tensor": [[2.4, 0, 0.1], [0, 2.63, 0], [0.07, 0, 2.53]]}, {"site": "O", "mean": -1.2, "tensor": [[-1.3, 0, -0.52], [0, -1.28, 0], [-0.48, 0, -1.03]]}, {"site": "H", "mean": 0.67, "tensor": [[0.48, -0.33, 0.14], [-0.32, 0.98, -0.47], [0.12, -0.41, 0.54]]}, {"site": "Cl1", "mean": -0.95, "tensor": [[-1.17, 0, 0.32], [0, -0.75, 0], [0.35, 0, -0.94]]}, {"site": "Cl2", "mean": -1.01, "tensor": [[-0.89, 0, -0.41], [0, -0.72, 0], [-0.36, 0, -1.41]]}, {"site": "Cl3", "mean": -1.01, "tensor": [[-1.05, 0, -0.41], [0, -0.76, 0], [-0.41, 0, -1.22]]}, {"site": "Cl4", "mean": -1.08, "tensor": [[-0.73, -0.19, -0.08], [-0.22, -1.78, -0.22], [-0.1, -0.18, -0.72]]}]}, "ground_state": {"method": "r²SCAN+U", "program": "dft", "energy_above_hull_meV_per_atom": 0, "magnetic_order": "antiferromagnetic"}, "run_times": {"this_property": ["HSE06 single point (44 atoms, 4 k-points, spin-polarised): 74 s on 16 vCPUs (AMD EPYC).", "HSE06 DFPT permittivity and Born charges with their ground state (44 atoms, 4 k-points, further k-points of its own for the field's response, spin-polarised): 19 min on 32 vCPUs (Intel Xeon).", "Together these used 10 vCPU-hours."]}}